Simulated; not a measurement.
{"formula": "Cs6Au2OBr2", "space_group": "C2/m", "property": "relaxed structure and formation energy", "method": {"name": "r²SCAN+rVV10", "program": "our DFT code"}, "notes": ["A learned potential took the relaxation's first steps, and DFT finished it. No distortion of lower symmetry was looked for, except any that an order of spins or orbitals brings, so the crystal may be unstable against one.", "The values with spin–orbit coupling rest on a further run, with no atom moved. All the others leave it out. In our tests on six compounds, our DFT code and VASP differed by 0.01 eV per atom on average in the coupling's effect on the formation energy.", "The hull is built from a list of measured and predicted phases of these elements, in the same method. Most of those were relaxed by a learned potential and then loosely by DFT, which in a few left the potential's cell as it was.", "In our tests the cohesive energies of 22 transition metals missed by 0.4 eV per atom on average, and a compound carries its elements' errors in proportion.", "A label such as Cs1 counts that element's sites, in the structure's order.", "The formation energy is relative to bcc Cs, fcc Au, O₂ molecules and solid Br₂.", "Our list of phases has no other structure of this formula, so none was compared.", "In our tests on compounds of Rh, Ir, Pd, Pt or Au with oxygen or a halogen, the gap in r²SCAN+rVV10 was typically 30 to 50% narrower than HSE06's, which may itself be too wide."], "structure": {"cell": {"a": 8.845, "b": 14.096, "c": 8.408, "beta": 109.71}, "sites": [["Cs", "4i", 0.1827, 0, 0.2829], ["Cs", "8j", 0.2119, 0.1453, 0.7173], ["Au", "4g", 0, 0.1902, 0], ["O", "2c", 0, 0, 0.5], ["Br", "4h", 0, 0.343, 0.5]], "relaxed_in": "r²SCAN+rVV10", "before_relaxation": {"source": "a calculated one from the Alexandria database", "space_group": "C2/m", "cell": {"a": 9.039, "b": 14.627, "c": 8.809, "beta": 109.14}, "sites": [["Cs", "4i", 0.1851, 0, 0.296], ["Cs", "8j", 0.2089, 0.1495, 0.7136], ["Au", "4g", 0, 0.1815, 0], ["O", "2c", 0, 0, 0.5], ["Br", "4h", 0, 0.3419, 0.5]]}}, "values": {"formation_energy_eV_per_atom": -1.111, "energy_above_hull_meV_per_atom": 97, "cohesive_energy_eV_per_atom": 2.76, "band_gap_eV": 1.82, "gap_is_direct": false, "least_direct_gap_eV": 1.85, "density_g_per_cm3": 4.6, "volume_Å3_per_atom": 44.86, "magnetic_order": "none", "formation_energy_with_spin_orbit_eV_per_atom": -1.087, "band_gap_with_spin_orbit_eV": 1.8, "least_direct_gap_with_spin_orbit_eV": 1.83, "dimensions_of_bonding": 3, "is_polar": false, "nearest_neighbours_Å": {"Cs–O": 2.82, "Cs–Br": 3.51, "Cs–Au": 3.54}, "neighbours": {"Cs1": "1 O at 2.82 Å, 2 Br at 3.56 Å and 2 Au at 3.59 Å [CsOBr₂, with angles of 77 and 101°]", "Cs2": "1 O at 2.96 Å, 2 Br at 3.51 and 3.61 Å and 2 Au at 3.54 and 3.67 Å [CsOBr₂, with angles of 93, 96 and 97°]", "Au": "6 Cs (2 at 3.54, 2 at 3.59 and 2 at 3.67 Å) [octahedron, angles 69 to 102°]", "O": "6 Cs (2 at 2.82 and 4 at 2.96 Å) [OCs₆ octahedron]", "Br": "6 Cs (2 at 3.51, 2 at 3.56 and 2 at 3.61 Å) [BrCs₆ octahedron, angles 70 to 106°]"}, "lowest_mixture_of_other_formulas": [{"formula": "Cs6Au4O", "space_group": "P4/mnc", "share_of_atoms": 0.5, "formation_energy_eV_per_atom": -0.576, "structure_is_by_analogy": true}, {"formula": "CsBr", "space_group": "Pm-3m", "share_of_atoms": 0.273, "formation_energy_eV_per_atom": -2.06, "structure_is_from": "the Materials Project"}, {"formula": "Cs3OBr", "space_group": "P6_3/mmc", "share_of_atoms": 0.227, "formation_energy_eV_per_atom": -1.576, "structure_is_from": "the Materials Project"}], "energy_above_that_mixture_meV_per_atom": 97}, "notes_on_the_results": {"notes": ["No moments survive from a start with parallel spins.", "The band gap is indirect, from the zone-boundary point k = (0, 0, 0.5) to a point near k = (0.2, 1, 0.07). The least direct gap lies at a point near k = (0.2, 1, 0.07). Here k is in the reciprocal axes of the conventional cell."], "on_the_method": {"known_error": "On compounds with a large volume per atom in our tests, it missed measured formation enthalpies by 0.06 eV per atom and volumes by 1.7% on average. Its competing phases and elements may have used any of our builds. Put on one zero, their energies agreed within 0.13 meV per atom in nine of ten, but about one magnetic run in fifty ended in another state."}}, "run_times": {"relaxation_and_ground_state": ["The learned potential PET-MAD, first guess at the structure, which DFT may not use (11 atoms): 9 s on 4 vCPUs (AMD EPYC).", "Our DFT code, r²SCAN+rVV10 single point, 2 runs (11 atoms): 6 s (16 k-points) and 9 s (3×3×3 k-mesh, spin-polarised) on 4 vCPUs (AMD EPYC).", "Our DFT code, r²SCAN+rVV10 relaxation, 2 runs (11 atoms): 12 s (3×3×3 k-mesh, 5 steps) and 12 s (84 k-points, 2 steps) on 16 vCPUs (Intel Xeon).", "Our DFT code, r²SCAN+rVV10 single point with band energies, 2 runs (11 atoms, 3×3×3 k-mesh): 8 s (bands at 46 k-points) and 10 s (bands at 76 k-points) on 16 vCPUs (Intel Xeon).", "Our DFT code, r²SCAN+rVV10+SOC single point with band energies (11 atoms, 16 k-points, bands at 12 k-points): 20 s on 16 vCPUs (Intel Xeon).", "Together these used 18 vCPU-minutes."]}}